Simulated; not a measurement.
{"material": "Os(0001) on C-ended W₂C(110) (ζ-Fe₂N structure)", "family": "metal films on conducting carbides and nitrides", "design": {"metal": "Os(0001)", "substrate": "W2C(110):C"}, "interface": "Os(0001) on C-ended W₂C(110) (ζ-Fe₂N structure)", "metal_structure": "hcp", "model": "A clean film on a clean face, at 0 K. It is strained to a common cell with at least six of its atoms to a layer, and never to a smaller one or a multiple of that, even where the two lattices match, so it usually meets the face at many different sites. The work of adhesion is the work to part them, or twice the metal's surface energy if that is less. The contact angle follows from it by the Young–Dupré equation.", "method": "r²SCAN+rVV10 with PAW at 450 eV, in the DFT code. The learned potential PET-MAD searched for the face's reconstruction and the film's placing, and DFT relaxed the lowest that it found, with the ceramic's lower half held and the film's outer layers rigid. There is no dipole correction. Each material's crystal and surface energy, and an insulator's band edges, were calculated once beforehand, and aren't among this design's timed runs.", "check_against_measurements": {"summary": "The work of adhesion was compared with published wetting, mostly read at second hand (Samsonov 1980, Xiao 1996, Nicholas 1998, Frage 2002, and others). Nearly all is of liquid drops, whose works were divided by 0.78, the median ratio of the liquids' measured tensions to the calculated surface energies. Only six pairs on these crystals were scored, too few for a verdict. Changes between Ag, Cu, Co and Ni on TiN were 0.89 J/m² off, against 1.68 for predicting none. The one change of substrate was 2.7 J/m² off, against a single doubtful angle for Co on ZrN, so the least change is supported only for a change of metal. On TiN and TiC, Ag, Cu, Co and Sn came out 0.5 to 1.2 J/m² too high. Pairs that reacted in the laboratory or were disputed were left out, though some are allowed here, such as Co on TiC. The angle was not scored, and the height is unchecked. Those six are all on the rock salt structure. Two that were found later, Cu on Mo₂C and Ag on Ti₂SnC, were missed by 0.1 and 0.2 J/m². The second was calculated to wet fully, so its value is just twice silver's surface energy. The other structures are unchecked, as are films of Sb, Bi and compounds.", "properties": {"work of adhesion": {"bar": "missed, with an error in a change of 1.30 J/m² where at most 0.45 was allowed, on 4 independent changes where 8 were needed", "least_change_taken_as_resolved": "1.5 J/m²"}}}, "warnings": ["This face's ending names its highest atoms, or an ionic crystal's highest cation, which needn't make up its whole outer plane."], "work_of_adhesion_J_per_m2": 4.11, "work_to_part_J_per_m2": 4.11, "work_to_part_before_sides_relax_J_per_m2": 5.01, "work_to_part_by_PET_MAD_J_per_m2": 3.32, "given_back_as_sides_relax_J_per_m2": {"film": 0.25, "ceramic": 0.65}, "contact_angle_degrees": 83, "metal_surface_energy_J_per_m2": 3.64, "ceramic_surface_energy_mean_of_both_faces_J_per_m2": 3.34, "first_layer_above_highest_ceramic_atom_angstrom": 1.66, "first_layer_to_nearest_ceramic_atom": {"Os–W": {"least_angstrom": 2.53, "mean_angstrom": 2.74, "film_atoms": 19, "film_atoms_near_the_least": 16, "near_means_within_angstrom": 0.35}, "Os–C": {"least_angstrom": 2.07, "mean_angstrom": 2.53, "film_atoms": 19, "film_atoms_near_the_least": 11, "near_means_within_angstrom": 0.35}}, "in_the_top_angstrom_of_a_cell_of_the_bare_face": "4 C and 2 W", "area_angstrom2": 119.7, "film_principal_strains": [0.0408, -0.0626], "angle_as_laid_between_film_shortest_in_plane_bond_and_face_shortest_repeat_degrees": 8.4, "k_mesh": [3, 2, 1], "crystals": ["W₂C is indexed in Pbcn, with a = 4.710 Å, b = 6.064 Å, c = 5.195 Å, as DFT relaxed it. It started from the Materials Project's entry mp-2034, which PET-MAD relaxed first."], "structure_relaxed_by_PET_MAD": {"cell_angstrom": [[7.679, -5.195, 0.0], [7.679, 10.39, 0.0], [0.0, 0.0, 29.715]], "elements": ["W", "W", "W", "W", "W", "W", "C", "C", "C", "C", "C", "C", "C", "C", "C", "C", "C", "C", "W", "W", "W", "W", "W", "W", "W", "W", "W", "W", "W", "W", "W", "W", "W", "W", "W", "W", "W", "W", "W", "W", "W", "W", "C", "C", "C", "C", "C", "C", "C", "C", "C", "C", "C", "C", "W", "W", "W", "W", "W", "W", "W", "W", "W", "W", "W", "W", "W", "W", "W", "W", "W", "W", "W", "W", "W", "W", "W", "W", "C", "C", "C", "C", "C", "C", "C", "C", "C", "C", "C", "C", "W", "W", "W", "W", "W", "W", "W", "W", "W", "W", "W", "W", "W", "W", "W", "W", "W", "W", "Os", "Os", "Os", "Os", "Os", "Os", "Os", "Os", "Os", "Os", "Os", "Os", "Os", "Os", "Os", "Os", "Os", "Os", "Os", "Os", "Os", "Os", "Os", "Os", "Os", "Os", "Os", "Os", "Os", "Os", "Os", "Os", "Os", "Os", "Os", "Os", "Os", "Os", "Os", "Os", "Os", "Os", "Os", "Os", "Os", "Os", "Os", "Os", "Os", "Os", "Os", "Os", "Os", "Os", "Os", "Os", "Os", "Os", "Os", "Os", "Os", "Os", "Os", "Os", "Os", "Os", "Os", "Os", "Os", "Os", "Os", "Os", "Os", "Os", "Os", "Os"], "positions_angstrom": [[2.914, 3.052, 15.548], [10.554, 3.073, 15.544], [2.94, -2.09, 15.524], [6.717, 4.785, 15.473], [14.394, 4.728, 15.543], [6.725, -0.501, 15.56], [8.581, -1.481, 16.033], [8.622, 3.896, 15.868], [8.66, 9.131, 15.872], [4.805, 3.939, 15.892], [12.5, 3.869, 15.64], [4.815, -1.263, 15.605], [3.685, 1.281, 14.858], [11.338, 1.276, 14.833], [11.395, 6.498, 14.816], [7.52, 1.295, 14.813], [7.574, 6.531, 14.767], [7.517, -3.896, 14.806], [1.743, 0.472, 14.795], [9.414, 0.437, 14.757], [9.486, 5.677, 14.985], [5.599, 2.131, 14.953], [5.592, 7.297, 14.747], [5.61, -3.054, 14.746], [4.392, 4.789, 13.908], [12.036, 4.808, 13.841], [4.39, -0.336, 13.803], [8.256, -2.168, 13.922], [8.198, 3.005, 13.896], [8.271, 8.22, 13.895], [3.248, 2.185, 12.92], [10.884, 2.166, 12.912], [10.888, 7.369, 12.899], [7.035, 0.434, 12.912], [7.102, 5.632, 12.881], [7.062, -4.773, 12.897], [9.706, -0.415, 12.03], [9.709, 4.773, 11.997], [2.025, -0.401, 12.006], [5.875, 3.022, 12.004], [13.547, 3.01, 12.019], [5.871, -2.183, 12.011], [3.964, 3.92, 11.994], [11.633, 3.904, 11.967], [3.953, -1.284, 11.957], [7.796, -1.31, 12.008], [7.804, 3.872, 11.992], [7.798, 9.075, 11.992], [6.632, 1.307, 11.038], [6.628, 6.502, 11.031], [6.632, -3.89, 11.036], [2.791, 1.306, 11.043], [10.472, 1.29, 11.038], [10.47, 6.489, 11.036], [4.71, 0.443, 11.017], [4.71, 5.62, 11.038], [12.39, 5.624, 11.018], [8.549, -3.019, 11.043], [8.552, 2.167, 11.032], [8.55, 7.367, 11.039], [7.377, 4.774, 10.085], [7.377, 9.969, 10.085], [7.377, -0.422, 10.085], [3.537, 3.019, 10.085], [11.216, 3.019, 10.085], [3.537, -2.176, 10.085], [6.082, 2.163, 9.182], [6.082, 7.358, 9.182], [6.082, -3.032, 9.182], [2.242, 0.434, 9.183], [9.921, 0.434, 9.183], [9.921, 5.629, 9.183], [4.942, 4.869, 8.243], [12.62, 4.869, 8.243], [4.942, -0.327, 8.243], [8.781, -2.272, 8.242], [8.781, 2.923, 8.242], [8.781, 8.118, 8.242], [6.859, 3.91, 8.284], [6.859, 9.105, 8.284], [6.859, -1.285, 8.284], [3.019, 3.883, 8.284], [10.698, 3.883, 8.284], [3.019, -1.313, 8.284], [3.2, 1.137, 5.502], [10.879, 1.137, 5.502], [10.879, 6.332, 5.502], [7.039, 1.46, 5.5], [7.039, 6.655, 5.5], [7.039, -3.735, 5.5], [7.689, 0.428, 7.279], [7.689, 5.623, 7.279], [7.689, -4.768, 7.279], [3.85, 2.17, 7.279], [11.529, 2.17, 7.279], [11.529, 7.365, 7.279], [10.107, -0.471, 6.526], [10.107, 4.724, 6.526], [2.428, -0.471, 6.526], [6.268, 3.07, 6.526], [6.268, 8.265, 6.526], [6.268, -2.126, 6.526], [9.094, -3.071, 5.757], [9.094, 2.124, 5.757], [9.094, 7.319, 5.757], [5.256, 0.473, 5.756], [5.256, 5.668, 5.756], [12.934, 5.668, 5.756], [17.469, 4.86, 17.514], [15.067, 5.723, 17.844], [12.654, 6.534, 17.682], [17.825, 2.016, 17.778], [19.502, 6.763, 17.702], [17.023, 7.515, 17.708], [14.673, 8.363, 17.716], [19.933, 4.055, 17.658], [21.472, 8.624, 17.629], [19.115, 9.535, 17.762], [16.683, 10.355, 17.511], [21.923, 6.039, 17.761], [23.538, 10.577, 17.649], [21.126, 11.422, 17.686], [18.72, 12.141, 17.773], [16.317, 13.094, 17.628], [23.149, 13.415, 17.632], [20.645, 14.118, 17.649], [18.296, 15.059, 17.743], [18.957, 5.244, 19.818], [16.574, 6.08, 19.922], [14.093, 6.904, 19.894], [19.366, 2.533, 19.844], [20.974, 7.178, 19.914], [18.551, 7.979, 19.842], [16.142, 8.821, 19.871], [13.719, 9.635, 19.844], [23.004, 9.062, 19.816], [20.608, 9.922, 19.871], [18.13, 10.695, 19.895], [15.75, 11.551, 19.849], [25.011, 10.969, 19.939], [22.609, 11.821, 19.824], [20.19, 12.644, 19.889], [17.752, 13.449, 19.83], [16.94, 3.357, 19.846], [14.512, 4.132, 19.84], [19.788, 15.385, 19.84], [17.478, 4.863, 22.06], [15.053, 5.683, 22.06], [12.628, 6.503, 22.06], [17.882, 2.128, 22.06], [19.499, 6.777, 22.06], [17.074, 7.597, 22.06], [14.649, 8.417, 22.06], [19.903, 4.042, 22.06], [21.52, 8.691, 22.06], [19.095, 9.511, 22.06], [16.67, 10.331, 22.06], [21.924, 5.956, 22.06], [23.54, 10.605, 22.06], [21.116, 11.425, 22.06], [18.691, 12.245, 22.06], [16.266, 13.066, 22.06], [23.136, 13.339, 22.06], [20.711, 14.159, 22.06], [18.286, 14.98, 22.06], [18.96, 5.227, 24.215], [16.535, 6.048, 24.215], [14.11, 6.868, 24.215], [19.364, 2.493, 24.215], [20.981, 7.141, 24.215], [18.556, 7.962, 24.215], [16.131, 8.782, 24.215], [13.706, 9.602, 24.215], [23.002, 9.055, 24.215], [20.577, 9.876, 24.215], [18.152, 10.696, 24.215], [15.727, 11.516, 24.215], [25.022, 10.969, 24.215], [22.598, 11.79, 24.215], [20.173, 12.61, 24.215], [17.748, 13.43, 24.215], [16.939, 3.313, 24.215], [14.514, 4.134, 24.215], [19.768, 15.344, 24.215]]}, "structure_relaxed_by_DFT": {"cell_angstrom": [[7.679, -5.195, 0.0], [7.679, 10.39, 0.0], [0.0, 0.0, 29.715]], "elements": ["W", "W", "W", "W", "W", "W", "C", "C", "C", "C", "C", "C", "C", "C", "C", "C", "C", "C", "W", "W", "W", "W", "W", "W", "W", "W", "W", "W", "W", "W", "W", "W", "W", "W", "W", "W", "W", "W", "W", "W", "W", "W", "C", "C", "C", "C", "C", "C", "C", "C", "C", "C", "C", "C", "W", "W", "W", "W", "W", "W", "W", "W", "W", "W", "W", "W", "W", "W", "W", "W", "W", "W", "W", "W", "W", "W", "W", "W", "C", "C", "C", "C", "C", "C", "C", "C", "C", "C", "C", "C", "W", "W", "W", "W", "W", "W", "W", "W", "W", "W", "W", "W", "W", "W", "W", "W", "W", "W", "Os", "Os", "Os", "Os", "Os", "Os", "Os", "Os", "Os", "Os", "Os", "Os", "Os", "Os", "Os", "Os", "Os", "Os", "Os", "Os", "Os", "Os", "Os", "Os", "Os", "Os", "Os", "Os", "Os", "Os", "Os", "Os", "Os", "Os", "Os", "Os", "Os", "Os", "Os", "Os", "Os", "Os", "Os", "Os", "Os", "Os", "Os", "Os", "Os", "Os", "Os", "Os", "Os", "Os", "Os", "Os", "Os", "Os", "Os", "Os", "Os", "Os", "Os", "Os", "Os", "Os", "Os", "Os", "Os", "Os", "Os", "Os", "Os", "Os", "Os", "Os"], "positions_angstrom": [[2.907, 3.072, 15.529], [10.624, 3.061, 15.548], [2.984, -2.105, 15.526], [6.731, 4.758, 15.452], [14.436, 4.756, 15.546], [6.773, -0.515, 15.556], [8.584, -1.502, 16.008], [8.671, 3.9, 15.879], [8.691, 9.12, 15.865], [4.805, 3.955, 15.887], [12.56, 3.847, 15.599], [4.843, -1.249, 15.568], [3.701, 1.294, 14.859], [11.364, 1.265, 14.804], [11.426, 6.495, 14.784], [7.548, 1.291, 14.773], [7.593, 6.512, 14.725], [7.546, -3.896, 14.766], [1.75, 0.466, 14.755], [9.417, 0.441, 14.661], [9.503, 5.686, 15.034], [5.619, 2.127, 14.988], [5.593, 7.303, 14.696], [5.623, -3.051, 14.752], [4.43, 4.779, 13.876], [12.076, 4.813, 13.814], [4.432, -0.296, 13.778], [8.291, -2.175, 13.876], [8.257, 3.007, 13.881], [8.296, 8.208, 13.873], [3.239, 2.181, 12.902], [10.9, 2.166, 12.883], [10.898, 7.379, 12.887], [7.028, 0.435, 12.898], [7.106, 5.622, 12.857], [7.054, -4.773, 12.884], [9.715, -0.422, 12.005], [9.724, 4.769, 11.985], [2.033, -0.412, 11.993], [5.891, 3.02, 11.994], [13.552, 3.018, 11.992], [5.875, -2.186, 12.001], [3.965, 3.906, 11.969], [11.636, 3.908, 11.948], [3.954, -1.281, 11.95], [7.792, -1.305, 11.978], [7.808, 3.868, 11.97], [7.796, 9.08, 11.978], [6.634, 1.304, 11.029], [6.63, 6.501, 11.027], [6.631, -3.892, 11.03], [2.788, 1.306, 11.036], [10.473, 1.29, 11.027], [10.471, 6.492, 11.032], [4.706, 0.44, 11.002], [4.716, 5.621, 11.038], [12.388, 5.632, 11.008], [8.551, -3.026, 11.035], [8.553, 2.17, 11.023], [8.555, 7.368, 11.038], [7.377, 4.774, 10.085], [7.377, 9.969, 10.085], [7.377, -0.422, 10.085], [3.537, 3.019, 10.085], [11.216, 3.019, 10.085], [3.537, -2.176, 10.085], [6.082, 2.163, 9.182], [6.082, 7.358, 9.182], [6.082, -3.032, 9.182], [2.242, 0.434, 9.183], [9.921, 0.434, 9.183], [9.921, 5.629, 9.183], [4.942, 4.869, 8.243], [12.62, 4.869, 8.243], [4.942, -0.327, 8.243], [8.781, -2.272, 8.242], [8.781, 2.923, 8.242], [8.781, 8.118, 8.242], [6.859, 3.91, 8.284], [6.859, 9.105, 8.284], [6.859, -1.285, 8.284], [3.019, 3.883, 8.284], [10.698, 3.883, 8.284], [3.019, -1.313, 8.284], [3.2, 1.137, 5.502], [10.879, 1.137, 5.502], [10.879, 6.332, 5.502], [7.039, 1.46, 5.5], [7.039, 6.655, 5.5], [7.039, -3.735, 5.5], [7.689, 0.428, 7.279], [7.689, 5.623, 7.279], [7.689, -4.768, 7.279], [3.85, 2.17, 7.279], [11.529, 2.17, 7.279], [11.529, 7.365, 7.279], [10.107, -0.471, 6.526], [10.107, 4.724, 6.526], [2.428, -0.471, 6.526], [6.268, 3.07, 6.526], [6.268, 8.265, 6.526], [6.268, -2.126, 6.526], [9.094, -3.071, 5.757], [9.094, 2.124, 5.757], [9.094, 7.319, 5.757], [5.256, 0.473, 5.756], [5.256, 5.668, 5.756], [12.934, 5.668, 5.756], [17.462, 4.855, 17.522], [15.053, 5.687, 17.843], [12.662, 6.547, 17.65], [17.816, 1.968, 17.729], [19.515, 6.749, 17.658], [17.042, 7.493, 17.709], [14.674, 8.323, 17.694], [19.956, 4.073, 17.632], [21.448, 8.582, 17.589], [19.125, 9.546, 17.754], [16.69, 10.315, 17.45], [21.956, 6.049, 17.717], [23.536, 10.58, 17.682], [21.144, 11.439, 17.662], [18.697, 12.123, 17.753], [16.32, 13.113, 17.601], [23.156, 13.425, 17.608], [20.644, 14.073, 17.625], [18.299, 15.053, 17.729], [18.964, 5.22, 19.774], [16.565, 6.043, 19.884], [14.089, 6.873, 19.861], [19.358, 2.505, 19.813], [20.965, 7.132, 19.869], [18.556, 7.959, 19.821], [16.135, 8.785, 19.856], [13.724, 9.606, 19.823], [22.993, 9.014, 19.812], [20.603, 9.901, 19.855], [18.129, 10.677, 19.871], [15.746, 11.522, 19.816], [25.015, 10.94, 19.906], [22.602, 11.803, 19.801], [20.171, 12.601, 19.855], [17.74, 13.415, 19.822], [16.932, 3.307, 19.826], [14.517, 4.102, 19.837], [19.784, 15.36, 19.8], [17.473, 4.827, 21.99], [15.048, 5.648, 21.99], [12.623, 6.468, 21.99], [17.877, 2.093, 21.99], [19.494, 6.741, 21.99], [17.069, 7.562, 21.99], [14.644, 8.382, 21.99], [19.898, 4.007, 21.99], [21.514, 8.655, 21.99], [19.09, 9.476, 21.99], [16.665, 10.296, 21.99], [21.919, 5.921, 21.99], [23.535, 10.569, 21.99], [21.11, 11.39, 21.99], [18.686, 12.21, 21.99], [16.261, 13.03, 21.99], [23.131, 13.304, 21.99], [20.706, 14.124, 21.99], [18.281, 14.944, 21.99], [18.955, 5.192, 24.146], [16.53, 6.012, 24.146], [14.105, 6.833, 24.146], [19.359, 2.458, 24.146], [20.976, 7.106, 24.146], [18.551, 7.926, 24.146], [16.126, 8.747, 24.146], [13.701, 9.567, 24.146], [22.996, 9.02, 24.146], [20.572, 9.84, 24.146], [18.147, 10.661, 24.146], [15.722, 11.481, 24.146], [25.017, 10.934, 24.146], [22.592, 11.754, 24.146], [20.167, 12.575, 24.146], [17.742, 13.395, 24.146], [16.934, 3.278, 24.146], [14.509, 4.098, 24.146], [19.763, 15.309, 24.146]]}, "notes_on_the_results": {"warnings": ["The ceramic's top, from which the height is taken, is at its highest C, and 0.26 Å above the bare face's. Of the atoms in its outer 1 Å, 4 of 12 C have risen by 0.11 to 0.26 Å, 4 of 9 W have risen by 0.11 to 0.42 Å and 7 of 12 C have sunk by 0.10 to 0.18 Å. The rest have kept their heights within 0.1 Å."]}, "run_times": ["search of a film's placings with PET-MAD (184 atoms): 122 s on 16 vCPUs (Intel Xeon).", "r²SCAN+rVV10 relaxation of a slab, 5 runs (76 to 184 atoms): 77 to 1,094 s each on 16 vCPUs (AMD EPYC)."]}